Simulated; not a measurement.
{"formula": "CaMgZnGa2", "space_group": "I-4m2", "property": "plasma frequency and Fermi velocity", "method": {"name": "r²SCAN", "program": "The DFT code and BoltzTraP2 26.3.1", "known_error": "In our tests on 28 metals, its plasma frequencies missed the measured ones by 13% in the median and were mostly too high, most of all in the magnets Fe and FeSn, at 1.7 and 2.6 times the measured."}, "notes": ["BoltzTraP2 interpolated the bands from 187 irreducible k-points. The sums over the Fermi surface are at 300 K, without spin–orbit coupling. The plasma frequency is Drude's, unscreened. All electrons are taken to have one mean free path λ, which isn't calculated. Correlations that make electrons heavier are left out."], "structure": {"cell": {"a": 4.241, "c": 11.369}, "sites": [["Ca", "2a", 0, 0, 0], ["Mg", "2c", 0, 0.5, 0.25], ["Zn", "2d", 0, 0.5, 0.75], ["Ga", "4e", 0, 0, 0.392]], "relaxed_in": "r²SCAN", "starting_structure": "a calculated one from the Open Quantum Materials Database"}, "values": {"plasma_frequency_eV": 5.48, "rms_fermi_velocity_1e5_m_per_s": 7.26, "resistivity_times_mean_free_path_1e-16_ohm_m2": 13.0, "lowest_plasma_frequency_eV": 5.44, "highest_plasma_frequency_eV": 5.5, "resistivity_times_mean_free_path_along_best_axis_1e-16_ohm_m2": 12.4, "resistivity_times_mean_free_path_along_worst_axis_1e-16_ohm_m2": 13.3}, "ground_state": {"method": "r²SCAN", "program": "dft", "energy_above_hull_meV_per_atom": 31, "magnetic_order": "none"}, "notes_on_the_results": {"notes": ["The plasma frequency is 5.50 eV in the ab plane and 5.44 along c, with a root mean square of 5.48. On their own k-mesh, these sums have 0.45 states per eV and atom at the Fermi level.", "The resistivity times λ is 13.3 × 10⁻¹⁶ Ω m² in the ab plane and 12.4 along c, with a harmonic mean of 13.0."]}, "run_times": {"this_property": ["r²SCAN single point with band energies, 3 runs (5 atoms, 512 k-points): from 15 s (bands at 87 k-points) to 29 s (bands at 320 k-points) on 4 vCPUs (AMD EPYC), summing to 66 s.", "BoltzTraP2, band interpolation and Boltzmann transport, 2 runs (5 atoms, 4 bands): 10 s (87 irreducible k-points) and 10 s (187 irreducible k-points) on 4 vCPUs (AMD EPYC).", "Together these used 5.7 vCPU-minutes."]}}